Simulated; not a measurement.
{"formula": "Ir3S8", "space_group": "R-3", "property": "band gap and magnetic moments under pressure", "method": {"name": "r²SCAN, from cells of slightly less and more volume with the shape and atoms relaxed, at 0 K", "program": "dft", "known_error": "In our tests of r²SCAN on nine mostly stiff crystals without moments, the gap's dE/d ln V was on average 1.0 eV from the measured one and its dE/dP 7 meV per GPa, though a soft crystal's error per GPa can be many times that, and those tests say nothing of a magnet's slopes."}, "notes": ["The remaining notes are on the crystal's structure and ground state.", "The ground state's two gaps alone don't show whether spin–orbit coupling has inverted the bands.", "r²SCAN can choose the wrong magnetic order, or give one to a crystal that really has none."], "caution": "Some of these results are doubtful; see the notes after them.", "values": {"gap_slope_with_pressure_meV_per_GPa": -0.7, "gap_slope_with_log_volume_eV": 0.08, "least_direct_gap_slope_with_log_volume_eV": 0.44, "log_moment_slope_with_log_volume": 1.5, "hydrostatic_bulk_modulus_GPa": 124}, "structure": {"cell": {"a": 7.993, "c": 9.965}, "sites": [["Ir", "9d", 0.5, 0, 0.5], ["S", "6c", 0, 0, 0.129], ["S", "18f", 0.0207, 0.2641, 0.3678]], "relaxed_in": "r²SCAN", "starting_structure": "a calculated one from the Materials Project"}, "ground_state": {"method": "r²SCAN", "program": "dft", "energy_above_hull_meV_per_atom": 0, "band_gap_eV": 0.07, "band_gap_with_spin_orbit_eV": 0.12, "magnetic_order": "antiferromagnetic"}, "notes_on_the_results": {"notes": ["With 1% less and more volume (steps of 0.01 in ln V), and the shape and atoms relaxed, in the same magnetic order, the pressure changes by +1.27 and −1.21 GPa, which is a bulk modulus of 124 GPa. Each 1% of volume changes a by 0.30% and c by 0.40%.", "The r²SCAN gap changes by −1 meV when squeezed and by +1 meV when stretched, so dE/d ln V is 0.08 eV and dE/dP is −0.7 meV per GPa.", "The least direct gap changes by −5 meV when squeezed and by +4 meV when stretched, so its dE/d ln V is 0.44 eV and its dE/dP is −3.6 meV per GPa.", "The integral of the spin density's size, which is 0.07 μB per atom, changes by −1.56% when squeezed and by +1.43% when stretched, so d ln m/d ln V is 1.50.", "A slope of under 1 eV in the volume is within the method's error, so even its sign is unsure.", "Spin–orbit coupling may invert the bands, and these values, which leave it out, could then be far off.", "The remaining notes are on the crystal's structure and ground state.", "Learned potentials relaxed some other structures of this formula and put them higher, and DFT didn't calculate them, so one may still be lower.", "In r²SCAN, a gap as narrow as this crystal's is often half the real one, or less."]}, "run_times": {"this_property": ["r²SCAN relaxation in a fixed cell, 5 runs (22 atoms, 5×5×5 k-mesh, spin-polarised): from 13 s (1 step) to 38 s (4 steps) on 16 vCPUs, summing to 1.9 min.", "r²SCAN single point with band energies, 3 runs (22 atoms, 5×5×5 k-mesh, spin-polarised): from 27 s (bands at 72 k-points) to 33 s (bands at 82 k-points) on 16 vCPUs (AMD EPYC), summing to 88 s.", "Together these used 55 vCPU-minutes."]}}